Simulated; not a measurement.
{"formula": "SrHfSiO5", "space_group": "C2/c", "property": "elastic stiffness", "method": {"name": "r²SCAN, from the stresses under strains of about 1% with the atoms relaxed, at 0 K", "program": "dft", "known_error": "In our tests of r²SCAN on semiconductors and insulators without moments, the bulk modulus was typically 6% from the measured one (167 crystals), and the shear modulus 4%, mostly too high (57)."}, "notes": ["The constants are the independent ones, in Voigt's notation, with x along a and y in the plane of a and b.", "The first three moduli are a polycrystal's, as Hill's means of Reuss's and Voigt's bounds, and they give the sound speeds and the Debye temperature. The hydrostatic bulk modulus is a single crystal's, in the limit of zero pressure. The minimum conductivity is Cahill's estimate of what vibrations alone would carry in the same solid fully disordered, at high temperature, and isn't the crystal's.", "An elastically stable crystal can still have unstable vibrations.", "The values leave out spin–orbit coupling.", "The remaining notes are on the crystal's structure and ground state.", "The gap in r²SCAN is typically 20 to 30% too narrow, by our tests."], "caution": "Some of these results are doubtful; see the notes after them.", "values": {"bulk_modulus_GPa": 124, "shear_modulus_GPa": 57.5, "young_modulus_GPa": 149, "poisson_ratio": 0.3, "elastically_stable": true, "elastic_constants_GPa": {"C11": 193, "C12": 71.2, "C13": 61.0, "C22": 319, "C23": 90.2, "C33": 208, "C44": 33.5, "C55": 91.3, "C66": 58.4, "C15": 50.3, "C25": 5.6, "C35": -20.2, "C46": 24.4}, "density_g_per_cm3": 5.81, "hydrostatic_bulk_modulus_GPa": 118, "bulk_modulus_bounds_GPa": [118, 129], "shear_modulus_bounds_GPa": [45.1, 69.8], "universal_anisotropy_index": 2.8, "bulk_over_shear_modulus": 2.16, "young_moduli_along_x_y_z_GPa": [135, 269, 159], "linear_compressibilities_along_x_y_z_per_TPa": [4.25, 1.43, 2.76], "longitudinal_sound_speed_km_per_s": 5.87, "transverse_sound_speed_km_per_s": 3.14, "mean_sound_speed_km_per_s": 3.51, "debye_temperature_K": 441, "minimum_lattice_thermal_conductivity_W_per_m_K": 1.2}, "structure": {"cell": {"a": 6.871, "b": 9.138, "c": 7.437, "beta": 113.7}, "sites": [["Sr", "4e", 0, 0.334, 0.25], ["Hf", "4a", 0, 0, 0], ["Si", "4e", 0, 0.6833, 0.25], ["O", "4e", 0, 0.0766, 0.25], ["O", "8f", 0.0956, 0.2129, 0.6234], ["O", "8f", 0.1809, 0.4265, 0.9016]], "relaxed_in": "r²SCAN", "starting_structure": "a calculated one from the Alexandria database"}, "ground_state": {"method": "r²SCAN", "program": "dft", "energy_above_hull_meV_per_atom": 8, "magnetic_order": "none"}, "notes_on_the_results": {"notes": ["The crystal is so anisotropic that its polycrystal's shear modulus, and what follows from that, is only a rough guide."]}, "run_times": {"this_property": ["r²SCAN relaxation in a fixed cell for the elastic constants, 9 runs (16 atoms, 100 k-points): from 9 s (1 step) to 35 s (6 steps) on 16 vCPUs (AMD EPYC), summing to 2.9 min."]}}